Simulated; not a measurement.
{"formula": "K2UPuTe4", "space_group": "P2/m", "property": "Bader charges", "method": {"name": "r²SCAN+rVV10, with Bader's analysis of the density", "program": "our DFT code", "known_error": "In our tests on over 100 crystals, our DFT code's and VASP's mean charges of an element differed by 0.01 e in the median, and by about 0.3 e at most, in perchlorates, where our DFT code's match a calculation with all the electrons."}, "notes": ["A Bader charge is not an oxidation state: in a salt it's usually smaller, and in an alloy it also counts how the atoms share the space.", "Our own script averages the atoms' charges, and gives any maximum of the density on a bond between two like atoms of a non-metal or metalloid to those atoms.", "The values leave out spin–orbit coupling.", "The remaining notes are on the crystal's structure and ground state.", "A partly filled 5f shell has several states in r²SCAN, and a calculation can end in one that is up to 0.1 eV per atom above the lowest, with another gap and another ranking of the magnetic orders. In our tests, r²SCAN's volumes for metals with moments on uranium, plutonium or americium ran from 6% too small to 15% too large.", "The ground state's moments on uranium and plutonium are the spins alone, without the orbital moments that spin–orbit coupling brings. The real moments on uranium and plutonium, and their order, may be quite different, and in many such metals they vanish.", "r²SCAN+rVV10 can give a metal moments that are too large, or that the real one lacks, and can choose the wrong order."], "caution": "Some of these results are doubtful; see the notes after them.", "values": {"mean_charges_e": null}, "structure": {"cell": {"a": 7.917, "b": 4.579, "c": 8.512, "beta": 108.16}, "sites": [["K", "1a", 0, 0, 0], ["K", "1e", 0.5, 0.5, 0], ["U", "1f", 0, 0.5, 0.5], ["Pu", "1g", 0.5, 0, 0.5], ["Te", "2m", 0.2378, 0, 0.7167], ["Te", "2n", 0.2609, 0.5, 0.2842]], "relaxed_in": "r²SCAN+rVV10", "starting_structure": "a calculated one from the Alexandria database"}, "ground_state": {"method": "r²SCAN+rVV10", "program": "our DFT code", "energy_above_hull_meV_per_atom": 0, "magnetic_order": "ferromagnetic", "kind_of_order_is_decided_in_this_method": false}, "notes_on_the_results": {"notes": ["A run for this analysis departs from the ground state's: a moment differs by 5.44 μB. So one of the two isn't converged, or they are in different states. For that reason its figures, which follow, don't count as the crystal's values.", "Bader charges, in e, as each element's mean: K +0.79, U +1.74, Pu +1.60 and Te −1.23.", "The atoms' regions have mean volumes, in Å³, of: K 22.4, U 24.4, Pu 23.8 and Te 50.1.", "The remaining notes are on the crystal's structure and ground state.", "The magnetic order is undecided, since the lowest states are too close to rank with confidence.", "A distortion to a lower symmetry shifts atoms by up to 0.01 Å, which is averaged out in the structure that is given.", "DFT can miss strong correlation in the 5f bands of uranium and plutonium, so the real states at the Fermi level may be quite different.", "Spin–orbit coupling takes the ground state's density of states at the Fermi level from 0.27 to 0.35 per eV per atom."]}, "run_times": {"this_property": ["Our DFT code, r²SCAN+rVV10 single point with Bader charges, with its SCF unconverged (16 atoms, 168 k-points, spin-polarised): 18 min on 16 vCPUs (Intel Xeon).", "Our DFT code, r²SCAN+rVV10 single point with Bader charges (16 atoms, 168 k-points, spin-polarised): 42 min on 32 vCPUs (Intel Xeon).", "Together these used 27 vCPU-hours."]}}